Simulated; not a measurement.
{"formula": "Zn2SnS4", "space_group": "P-42m", "property": "relaxed structure and formation energy", "method": {"name": "r²SCAN", "program": "dft", "known_error": "On compounds other than oxides and halides in our tests, it missed measured formation enthalpies by 0.06 eV per atom and volumes by 1.6% on average. Its competing phases and elements may have used any of our builds. Put on one zero, their energies agreed within 0.13 meV per atom in nine of ten, but about one magnetic run in fifty ended in another state."}, "notes": ["A learned potential took the relaxation's first steps, and DFT finished it. No distortion of lower symmetry was looked for, except any that an order of spins or orbitals brings, so the crystal may be unstable against one.", "The values with spin–orbit coupling rest on a further run, with no atom moved. All the others leave it out.", "The hull is built from a list of measured and predicted phases of these elements, in the same method. Most of those were relaxed by a learned potential and then loosely by DFT, which in a few left the potential's cell as it was.", "The formation energy is relative to hcp Zn, grey Sn and orthorhombic S₈.", "The gap in r²SCAN is typically 20 to 30% too narrow, by our tests."], "values": {"formation_energy_eV_per_atom": -0.724, "energy_above_hull_meV_per_atom": 48, "cohesive_energy_eV_per_atom": 3.3, "band_gap_eV": 1.64, "gap_is_direct": true, "least_direct_gap_eV": 1.64, "density_g_per_cm3": 4.02, "volume_Å3_per_atom": 22.29, "magnetic_order": "none", "formation_energy_with_spin_orbit_eV_per_atom": -0.722, "band_gap_with_spin_orbit_eV": 1.63, "least_direct_gap_with_spin_orbit_eV": 1.63, "dimensions_of_bonding": 3, "is_polar": false, "nearest_neighbours_Å": {"Zn–S": 2.34, "Sn–S": 2.42}, "neighbours": {"Zn": "4 S at 2.34 Å [ZnS₄ tetrahedron, angles 105 to 114°]", "Sn": "4 S at 2.42 Å [SnS₄ tetrahedron, angles 107 to 114°]", "S": "2 Zn at 2.34 Å and 1 Sn at 2.42 Å"}, "shortest_distances_of_other_pairs_Å": {"Zn–Sn": 3.8, "Zn–Zn": 3.83}, "lowest_mixture_of_other_formulas": [{"formula": "ZnS", "space_group": "F-43m", "share_of_atoms": 0.571, "formation_energy_eV_per_atom": -0.982, "structure_is_from": "the Materials Project"}, {"formula": "SnS2", "space_group": "P-3m1", "share_of_atoms": 0.429, "formation_energy_eV_per_atom": -0.492, "structure_is_from": "the Materials Project"}], "energy_above_that_mixture_meV_per_atom": 48}, "structure": {"cell": {"a": 5.417, "c": 5.317}, "sites": [["Zn", "2e", 0.5, 0, 0], ["Sn", "1b", 0.5, 0.5, 0.5], ["S", "4n", 0.2352, 0.2352, 0.2534]], "relaxed_in": "r²SCAN", "before_relaxation": {"source": "a calculated one from the Alexandria database", "space_group": "P-42m", "cell": {"a": 5.464, "c": 5.362}, "sites": [["Zn", "2e", 0.5, 0, 0], ["Sn", "1b", 0.5, 0.5, 0.5], ["S", "4n", 0.2343, 0.2343, 0.2544]]}}, "notes_on_the_results": {"notes": ["Through its 4 S, Zn shares corners with 4 Zn (Zn–S–Zn 110°) and 4 Sn. Through its 4 S, Sn shares corners with 8 Zn.", "Another structure of this formula, one built by analogy in space group I-42m, lies 5 meV per atom below the crystal. That structure has a formation energy of −0.729 eV per atom and 22.6 Å³ per atom, and is listed with 7 atoms in its primitive cell. On its own mesh of k-points, that structure's gap is 2.2 eV in r²SCAN.", "No moments survive from a start with parallel spins.", "The band gap is direct, at Γ."]}, "run_times": {"relaxation_and_ground_state": ["The learned potential PET-MAD, first guess at the structure, which DFT may not use (7 atoms): 16 s on 4 vCPUs (AMD EPYC).", "r²SCAN single point, 3 runs (7 atoms): from 4 s (54 k-points, spin-polarised) to 12 s (250 k-points) on 4 vCPUs, summing to 20 s.", "r²SCAN relaxation (7 atoms, 54 k-points, 4 steps): 7 s on 4 vCPUs (AMD EPYC).", "r²SCAN single point with band energies, 2 runs (7 atoms, 54 k-points): 4 s (bands at 3 k-points) and 5 s (bands at 58 k-points) on 4 vCPUs (AMD EPYC).", "r²SCAN+SOC single point with band energies (7 atoms, 36 k-points, bands at 10 k-points): 8 s on 4 vCPUs (AMD EPYC).", "Together these used 4.0 vCPU-minutes."]}}